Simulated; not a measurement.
{"material": "amorphous Si₂₉In₂₀Te₅₁", "nominal_atomic_percent": {"In": 20.0, "Si": 29.0, "Te": 51.0}, "how_its_cells_were_made": "A learned potential (a NEP) cooled 6 melts of about 100 atoms (starting temperature 1200 K) at 0.7 K/ps, under 0.3 GPa, and another, PET-MAD, annealed them. VASP, in r²SCAN+rVV10 without spin, then relaxed each glass's atoms and volume at 0 K. The melts were cooled under a load, which was chosen to bring six trial glasses near their measured densities. So fast a quench leaves more disorder than a real glass has, and the composition may really crystallise or unmix.", "cell": "Number 1 of 6. One cell's values scatter about the glass's.", "atoms_in_the_cell": {"In": 20, "Si": 29, "Te": 51}, "structure": {"method": "A learned potential's quench, last relaxed in r²SCAN+rVV10 by our DFT code.", "cubic_cell_side_angstrom": 14.931, "positions_angstrom": {"In": [[14.21, 4.47, 11.87], [5.44, 7.67, 0.19], [2.71, 14.75, 3.85], [9.37, 3.51, 8.04], [7.73, 13.49, 10.16], [5.29, 0.76, 12.4], [12.85, 9.57, 7.69], [10.37, 13.49, 8.83], [6.32, 5.21, 4.34], [6.37, 8.78, 3.79], [11.88, 4.62, 0.94], [2.22, 0.24, 0.82], [1.69, 11.53, 13.65], [9.91, 2.45, 3.99], [13.54, 4.79, 5.3], [3.53, 2.98, 9.38], [11.36, 0.8, 5.77], [5.46, 0.92, 5.55], [14.47, 0.48, 11.53], [6.35, 12.13, 6.81]], "Si": [[3.15, 13.29, 10.16], [4.34, 11.39, 10.88], [2.53, 4.93, 4.31], [2.2, 11.58, 6.47], [10.17, 0.98, 0.48], [0.21, 6.28, 6.7], [1.85, 13.18, 8.18], [6.79, 5.65, 10.08], [14.8, 0.87, 7.57], [10.31, 12.35, 1.52], [12.63, 7.95, 14.23], [1.35, 8.05, 5.66], [4.21, 5.14, 12.76], [5.53, 12.23, 0.16], [9.41, 8.24, 9.99], [11.73, 2.45, 14.41], [13.59, 11.97, 6.8], [6.71, 14.22, 0.66], [10.13, 5.82, 12.47], [13.31, 9.77, 0.71], [7.85, 6.19, 12.08], [3.18, 7.16, 4.53], [11.26, 7.08, 10.84], [14.44, 13.55, 8.28], [14.79, 9.38, 4.43], [0.25, 11.61, 5.12], [12.61, 5.56, 9.61], [8.67, 14.53, 14.25], [8.28, 11.98, 2.75]], "Te": [[3.18, 2.86, 12.46], [7.74, 3.18, 5.71], [13.19, 13.17, 10.42], [0.14, 2.41, 9.56], [4.91, 0.01, 9.56], [11.2, 5.56, 7.43], [2.93, 9.65, 11.99], [3.19, 12.15, 1.08], [2.25, 9.37, 7.65], [8.18, 1.01, 12.22], [14.12, 5.97, 14.67], [4.33, 3.51, 3.32], [14.11, 1.66, 14.06], [11.47, 10.3, 2.35], [11.26, 4.99, 3.65], [8.25, 10.61, 4.96], [6.0, 12.37, 12.59], [7.72, 6.68, 2.48], [10.21, 10.17, 8.64], [9.88, 12.32, 13.95], [5.2, 7.2, 6.08], [4.16, 12.17, 5.0], [0.46, 4.67, 3.0], [5.12, 1.15, 0.3], [11.2, 1.47, 8.56], [14.4, 7.35, 8.94], [0.31, 8.8, 2.01], [14.03, 1.85, 5.37], [7.88, 7.06, 8.33], [7.96, 8.73, 12.07], [11.12, 3.48, 12.14], [12.58, 8.37, 5.14], [7.28, 14.27, 3.14], [7.86, 14.44, 7.02], [3.77, 8.78, 2.69], [8.7, 2.76, 1.47], [11.58, 14.49, 2.07], [6.56, 4.87, 13.77], [2.88, 6.34, 14.44], [2.18, 4.61, 6.87], [0.19, 13.23, 3.27], [10.31, 6.91, 14.79], [7.06, 10.4, 1.09], [4.39, 6.3, 10.47], [7.02, 3.21, 9.62], [2.07, 14.14, 12.35], [13.9, 11.76, 14.2], [5.93, 10.46, 9.12], [2.32, 0.42, 6.89], [11.36, 12.84, 5.94], [12.49, 9.01, 11.95]]}}, "density": {"method": "The volume that VASP's r²SCAN+rVV10 gave after the learned potential's quench.", "known_error": "It was about 4% under the measured density in 32 chalcogenide glasses and films.", "g_per_cm3": 4.8}, "thermal_conductivity": {"method": "Calculated by the harmonic theory of Allen and Feldman, in r²SCAN+rVV10 without spin, by our plane-wave PAW DFT code. That relaxed the cell's atoms again at its volume, to 0.003 eV/Å, and found its force constants by perturbation theory, at 300 eV and Γ. They were interpolated to 4×4×4 wavevectors. The long-ranged forces of the Born charges are left out in this cell, and the levels there are smeared by 0.05 eV. A mode's diffusivity sums its couplings to the others by the heat flux, and we gave that sum's delta function a Gaussian's standard deviation of 0.34 meV, which is four spacings of the lower half of the modes. The modes have Bose–Einstein statistics, and the structure is frozen at every temperature. Anharmonicity, the long free paths of sound waves, any electrons' heat and a film's interfaces are left out.", "known_error": "It usually reads low, and it failed its check on changes. For about 35 chalcogenide glasses and films at room temperature, it gave a median of about 0.75 of the measured value, and 0.6 to 1.15 for eight in ten. Most bulk selenides read about 0.7, as did Ge₂Sb₂Te₅, the best-measured film, while one laboratory's films and two Te-rich glasses mostly read high. It followed the changes among bulk Ge–Ga–Se glasses, but among like tellurides it did worse than assuming none. Other temperatures are unchecked, and many such glasses soften or crystallise below 600 K.", "at_300_k_w_per_m_k": 0.121, "along_x_y_and_z_at_300_k_w_per_m_k": [0.123, 0.119, 0.119], "by_temperature_w_per_m_k": {"100 K": 0.112, "150 K": 0.117, "200 K": 0.119, "250 K": 0.12, "300 K": 0.121, "400 K": 0.121, "500 K": 0.122, "600 K": 0.122}, "notes_on_the_results": {"cautions": ["Its response to a field was very uneven, or off by over 10% by the program's estimate, so it was run again without the field."]}}, "run_times": ["r²SCAN+rVV10 relaxation, perturbation theory with a field and Allen–Feldman sums in our DFT code (100 atoms): 1,036 s on 16 vCPUs (AMD EPYC).", "r²SCAN+rVV10 relaxation, perturbation theory and Allen–Feldman sums in our DFT code (100 atoms): 791 s on 16 vCPUs (AMD EPYC)."]}